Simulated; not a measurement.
{"formula": "Ba2Fe11Ge2O22", "space_group": "P-3m1", "property": "band gap", "method": {"name": "HSE06, without phonons or spin–orbit coupling", "program": "dft", "known_error": "In our tests HSE06 and r²SCAN disagreed on which magnets are half-metals, as on Co₂MnSi and Co₂FeSi, and we have no test of one spin's gap against measurement."}, "notes": ["HSE06 exaggerates a metal's splitting of the spins, and can make a half-metal of one that really has no such gap, or no moments.", "The calculation keeps the crystal's symmetry, so it could miss a gap that needs orbitals or charges to order, or atoms to pair.", "The remaining notes are on the crystal's structure and ground state.", "r²SCAN+U can choose the wrong magnetic order, or give one to a crystal that really has none."], "caution": "The crystal's structure or ground state is in some doubt; see the notes after the results.", "values": {"band_gap_eV": 0.0, "gap_of_one_spin_eV": 3.22, "sizes_of_the_largest_moments_within_atomic_spheres_μB": {"Fe": 4.01, "O": 0.2}}, "structure": {"cell": {"a": 5.861, "c": 14.297}, "sites": [["Ba", "2d", "1/3", "2/3", 0.4244], ["Fe", "1a", 0, 0, 0], ["Fe", "2d", "1/3", "2/3", 0.6849], ["Fe", "2d", "1/3", "2/3", 0.9536], ["Fe", "6i", 0.1732, 0.8268, 0.1754], ["Ge", "2c", 0, 0, 0.3752], ["O", "2c", 0, 0, 0.2482], ["O", "2d", "1/3", "2/3", 0.0867], ["O", "6i", 0.1562, 0.8438, 0.914], ["O", "6i", 0.1672, 0.8328, 0.5926], ["O", "6i", 0.4993, 0.5007, 0.2464]], "relaxed_in": "r²SCAN+U (U = 2.5 eV on Fe)", "starting_structure": "a calculated one from the Open Quantum Materials Database"}, "ground_state": {"method": "r²SCAN+U", "program": "dft", "energy_above_hull_meV_per_atom": 4, "band_gap_eV": 0.0, "magnetic_order": "ferrimagnetic", "kind_of_order_is_decided_in_this_method": false}, "notes_on_the_results": {"notes": ["It is a half-metal in HSE06: the majority spin has a gap of 3.22 eV, with the Fermi level about 2.3 eV above the gap's lower edge.", "In r²SCAN+U it is a half-metal too.", "The remaining notes are on the crystal's structure and ground state.", "The magnetic order is undecided, since the lowest states are too close to rank with confidence.", "The ground state's Fermi level lies about 0.3 eV above a gap of about 1.2 eV, with 1 electron between them for every 37 atoms.", "The crystal comes out as a metal with its U, which suits insulators: a U favours moments, and an order of charges or orbitals that would open a gap can be missed."]}, "run_times": {"this_property": ["HSE06 single point with band energies, 2 runs (37 atoms, 50 k-points, bands at 5 k-points, spin-polarised): 2.5 to 9.4 min each on 32 vCPUs (Intel Xeon).", "PBEsol+U single point, 2 runs (37 atoms, 9 k-points, spin-polarised): 23 to 51 s each on 4 vCPUs (AMD EPYC).", "PBEsol+U search for the lowest filling of the orbitals (37 atoms, 9 k-points, spin-polarised, light settings): 11 min on 4 vCPUs (AMD EPYC).", "Together these used 7.2 vCPU-hours."]}}